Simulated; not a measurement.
{"formula": "C8H10N4O2", "space_group": "P2_1/c", "property": "Bader charges", "method": {"name": "r²SCAN+rVV10, with Bader's analysis of the density", "program": "our DFT code", "known_error": "In our tests on over 100 crystals, our DFT code's and VASP's mean charges of an element differed by 0.01 e in the median, and by about 0.3 e at most, in perchlorates, where our DFT code's match a calculation with all the electrons."}, "notes": ["Sites are numbered by element in the order of the structure's list, and are given only where an element's atoms differ by 0.05 e or more.", "A Bader charge is not an oxidation state: in a salt it's usually smaller, and in an alloy it also counts how the atoms share the space.", "Our own script averages the atoms' charges, and gives any maximum of the density on a bond between two like atoms of a non-metal or metalloid to those atoms.", "The remaining notes are on the crystal's structure and ground state.", "In a crystal of molecules, the gap in r²SCAN+rVV10 was typically 35 to 45% narrower than by G₀W₀ in our tests."], "structure": {"cell": {"a": 8.345, "b": 4.943, "c": 10.39, "beta": 109.51}, "sites": [["C", "4e", 0.0158, 0.1645, 0.3969], ["C", "4e", 0.1188, 0.7013, 0.0552], ["C", "4e", 0.1367, 0.5379, 0.9513], ["C", "4e", 0.2789, 0.5787, 0.8992], ["H", "4e", 0.0244, 0.2933, 0.315], ["H", "4e", 0.2103, 0.6415, 0.6003], ["H", "4e", 0.2799, 0.194, 0.8313], ["H", "4e", 0.423, 0.0932, 0.2999], ["H", "4e", 0.4305, 0.0458, 0.0681], ["O", "4e", 0.495, 0.6849, 0.3729], ["N", "4e", 0.3121, 0.1128, 0.3186], ["N", "4e", 0.3611, 0.6932, 0.4283]], "relaxed_in": "r²SCAN+rVV10", "starting_structure": "a measured one from the Crystallography Open Database"}, "values": {"mean_charges_e": {"C": 0.29, "H": 0.34, "O": -0.82, "N": -1.0}, "charges_of_unlike_sites_e": {"C1": -0.04, "C2": -0.01, "C3": -0.01, "C4": 1.2, "H1": 0.06, "H2": 0.08, "H3": 0.46, "H4": 0.47, "H5": 0.62, "N1": -1.27, "N2": -0.74}, "mean_basin_volumes_Å3": {"C": 9.7, "H": 3.9, "O": 15.2, "N": 13.9}}, "ground_state": {"method": "r²SCAN+rVV10", "program": "our DFT code", "energy_above_hull_meV_per_atom": 283, "magnetic_order": "none"}, "notes_on_the_results": {"notes": ["The remaining notes are on the crystal's structure and ground state.", "Its volume ends 6% smaller than in the measured structure from which it began. The calculation leaves out thermal and zero-point expansion."]}, "run_times": {"this_property": ["Our DFT code, r²SCAN+rVV10 single point with Bader charges (48 atoms, 96 k-points): 22 s on 16 vCPUs (AMD EPYC)."]}}